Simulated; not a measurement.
{"material": "amorphous Ge₁₀Se₆₂Te₂₈", "family": "selector and phase-change alloys", "design": {"base": "Se", "second": "Ge", "second_percent": 10, "third": "Te", "third_percent": 28, "fourth": null, "fourth_percent": 0}, "nominal_atomic_percent": {"Ge": 10.0, "Se": 62.0, "Te": 28.0}, "method": "One cell of this glass, which learned potentials quenched from the melt and DFT then relaxed. One cell's values scatter about the glass's. The melts were cooled under a load, which was chosen to bring six trial glasses near their measured densities. So fast a quench leaves more disorder than a real glass has, and the composition may really crystallise or unmix. The cells were relaxed in r²SCAN+rVV10 at one k-point, without spin, first by VASP and then more tightly by our DFT code, which moved this cell's atoms by up to 1.94 Å. The density, the neighbours, the spectrum and HSE06's levels are our DFT code's, of the cells as it left them. The moduli, the formation energy and any dielectric constant are VASP's, of the cells as VASP had left them. A cell counts as relaxed if no force is over 0.15 eV/Å. A learned potential proposes how the ions follow a strain or a field, and directions in which it slides are pinned. That can leave one cell's modulus a fifth too high. The moduli are Voigt's averages, an upper bound. Neighbours are counted within 0.4 Å of the sum of their covalent radii but not across four-membered rings, and their means are over the atoms. The mean bond length averages each kind of bond's median. The formation energy is from the elements' crystals and molecules, whose runs had their own cutoff and k-meshes, with no correction. The electrons' responses are plain r²SCAN's. The spectrum is our DFT code's, of independent electrons on a 2×2×2 mesh, with the empty bands raised by HSE06's shift. Tauc's line is fitted where α is 100,000 to 400,000 per cm. The index is at 1550 nm, from that spectrum alone. The index leaves out the defects' absorption, below the Tauc gap or under 0.25 eV in r²SCAN. From that cut up to the foot of the range of Tauc's fit, or to 0.2 eV above the cut if that is higher, ε₂ is capped by a curve of Tauc's form, (1 − cut/E)², which is scaled to meet the spectrum there, so that ε₂ falls to zero with no step. That shape is a choice. The cut, and the share of ε₂ that the cap keeps, are the whole glass's. A nearly gapless cell's index can be a fifth from the others'. In plain r²SCAN this cell's gap is 0.81 eV at Γ, but 0.71 eV on the spectrum's mesh, so a gap at Γ overstates its band gap.", "check_against_measurements": {"summary": "Against measurements on chalcogenide films and glasses, this method's mean error, and its root-mean-square error in a change, were: density 3% low and 4% (32 cases, and 1 with no value); Young's modulus 14% low and 20% (32 cases); index 7% high and 11% (18 cases); dielectric constant κ 4% high and 24% (8 cases, and 2 with no value); Tauc gap 22% low and 29% (27 cases). Over amorphous materials of all sorts, they were 1% high and 2% for 50 bond lengths, and 1% high and 13% for 53 coordination numbers. Between like materials the Tauc gap did no better than predicting no change. There were too few cases to judge dielectric constant κ. No formation energy or thermal conductivity was compared. The check didn't have the cap on the spectrum, or our DFT code's relaxation, spectra and levels, so the errors with those are untested.", "properties": {"density": {"bar": "met", "least_change_taken_as_resolved": "10%"}, "Young's modulus": {"bar": "missed, with an error in a change of 20%, against a bar of 13% and 44% for predicting no change", "least_change_taken_as_resolved": "22%"}, "refractive index": {"bar": "missed, with an error in a change of 11%, against a bar of 3.5% and 22% for predicting no change", "least_change_taken_as_resolved": "13%"}, "mean bond length": {"bar": "missed, with an error in a change of 2.7% among films, against a bar of 2% and 22% for predicting no change", "least_change_taken_as_resolved": "4%"}, "mean coordination number": {"bar": "missed, with an error in a change of 13% (15% among films), against a bar of 10% and 69% for predicting no change", "least_change_taken_as_resolved": "17%"}}, "failed": {"Tauc gap, between like materials": "an error in a change of 29%, against a bar of 9% and 24% for predicting no change"}}, "atoms_in_the_cell": {"Ge": 10, "Se": 62, "Te": 28}, "density_g_per_cm3": 4.699, "youngs_modulus_gpa": null, "mean_coordination": 2.26, "mean_bond_length_angstrom": 2.482, "formation_energy_ev_per_atom": 0.009, "refractive_index": 3.026, "tauc_gap_ev": 1.133, "bulk_modulus_gpa": null, "shear_modulus_gpa": null, "hse06_gap_between_levels_at_gamma_ev": 1.204, "failures": ["It gave no response to a field. As VASP had left it, its gap in r²SCAN is under 0.25 eV, which is too narrow for a finite field."], "structure_from_the_learned_potential": {"cubic_cell_side_angstrom": 14.802, "positions_angstrom": {"Ge": [[11.153, 1.599, 6.696], [4.447, 5.827, 10.915], [3.323, 4.008, 7.969], [8.514, 11.504, 9.094], [3.558, 0.799, 9.621], [5.545, 13.216, 7.61], [8.708, 11.197, 12.626], [3.442, 8.38, 6.202], [3.881, 5.703, 13.867], [13.451, 14.397, 6.891]], "Se": [[3.958, 7.598, 12.44], [5.489, 7.483, 6.841], [9.943, 4.557, 14.74], [10.427, 2.512, 4.606], [1.475, 9.065, 9.345], [10.293, 9.928, 1.803], [13.475, 2.014, 6.859], [9.653, 9.049, 13.119], [2.78, 4.696, 5.724], [2.519, 11.517, 13.091], [5.713, 10.96, 6.857], [9.765, 2.038, 8.551], [14.248, 2.406, 14.329], [1.596, 14.282, 0.385], [1.633, 6.748, 5.975], [11.582, 5.648, 4.971], [14.163, 13.389, 4.852], [5.526, 5.625, 0.762], [3.527, 9.439, 4.006], [11.09, 14.058, 6.887], [4.284, 3.944, 12.35], [7.312, 13.563, 9.138], [1.735, 5.518, 0.016], [4.704, 7.611, 1.69], [4.027, 12.976, 2.408], [4.943, 1.411, 0.17], [1.963, 2.12, 8.461], [12.003, 5.341, 14.008], [5.418, 14.62, 5.723], [2.282, 2.762, 2.458], [9.234, 12.464, 14.585], [8.303, 14.523, 13.747], [14.162, 6.183, 11.599], [6.647, 6.146, 10.084], [6.809, 3.315, 3.223], [7.549, 9.407, 9.687], [10.367, 13.476, 2.955], [5.939, 11.876, 1.732], [11.769, 5.451, 8.473], [8.695, 6.698, 2.645], [12.612, 10.086, 8.694], [7.893, 5.608, 12.013], [0.438, 12.025, 12.229], [9.948, 12.235, 10.873], [13.047, 10.909, 0.282], [14.754, 2.895, 12.014], [0.306, 11.223, 1.543], [12.826, 14.44, 10.57], [8.387, 6.416, 4.935], [5.587, 3.311, 7.74], [8.568, 1.115, 0.807], [2.806, 0.386, 11.845], [8.16, 8.942, 2.166], [10.86, 11.297, 3.659], [11.378, 8.801, 10.226], [3.446, 13.389, 8.673], [6.361, 11.403, 12.308], [9.708, 11.154, 7.036], [5.667, 1.895, 9.702], [12.158, 7.886, 5.519], [2.861, 10.111, 7.772], [2.772, 5.909, 9.264]], "Te": [[14.1, 8.667, 12.168], [14.285, 8.332, 7.812], [5.132, 14.688, 12.911], [7.91, 2.483, 5.258], [7.75, 11.127, 5.357], [7.835, 14.386, 4.946], [11.713, 5.436, 11.258], [9.459, 7.946, 8.749], [10.878, 2.115, 0.358], [13.884, 4.593, 4.574], [2.024, 9.891, 0.286], [13.877, 8.776, 3.718], [2.439, 11.741, 4.23], [12.642, 2.297, 10.808], [2.295, 1.937, 14.797], [13.876, 6.172, 2.3], [5.939, 5.53, 5.06], [1.163, 0.856, 3.761], [7.742, 7.464, 13.751], [14.423, 10.943, 5.869], [14.674, 13.579, 9.053], [2.063, 6.914, 2.192], [12.899, 8.389, 14.705], [14.504, 14.356, 13.437], [12.394, 14.058, 1.365], [5.604, 10.264, 14.505], [9.417, 4.591, 8.549], [13.441, 1.499, 2.667]]}}, "structure_relaxed_by_dft": {"cubic_cell_side_angstrom": 14.812, "positions_angstrom": {"Ge": [[10.9, 1.433, 6.743], [4.304, 5.755, 10.985], [3.257, 3.91, 8.072], [8.463, 11.41, 8.804], [3.705, 0.721, 9.821], [5.42, 13.176, 7.668], [8.894, 11.443, 12.246], [3.288, 8.297, 6.339], [3.816, 5.514, 13.964], [13.081, 14.089, 6.821]], "Se": [[3.67, 7.425, 12.565], [5.293, 7.426, 7.096], [10.451, 4.985, 14.793], [10.25, 2.358, 4.623], [1.115, 8.813, 9.321], [9.856, 10.179, 1.559], [13.253, 1.665, 6.775], [9.578, 9.288, 13.124], [2.706, 4.631, 5.826], [2.422, 11.674, 13.023], [5.588, 10.953, 6.828], [9.693, 1.984, 8.68], [14.391, 1.988, 14.108], [3.185, 13.825, 1.097], [1.505, 6.643, 6.133], [11.223, 5.466, 4.979], [13.674, 12.966, 4.792], [5.576, 5.728, 0.755], [3.35, 9.29, 4.11], [10.713, 13.895, 6.896], [4.273, 3.836, 12.373], [7.379, 13.521, 8.935], [1.819, 5.144, 0.339], [4.592, 7.762, 1.38], [5.057, 13.535, 2.437], [5.454, 2.001, 0.341], [2.052, 1.919, 8.606], [12.706, 5.008, 14.035], [5.126, 14.714, 5.892], [2.361, 2.348, 3.068], [9.903, 12.836, 13.916], [10.128, 0.04, 12.704], [14.4, 6.255, 11.349], [6.44, 6.27, 10.088], [6.704, 3.657, 3.25], [7.434, 9.454, 9.675], [10.06, 13.652, 2.933], [6.947, 12.919, 1.106], [11.696, 5.38, 8.504], [8.59, 6.976, 2.72], [12.408, 9.982, 8.708], [7.789, 5.821, 11.987], [0.405, 12.699, 12.566], [10.134, 12.13, 10.333], [12.904, 10.556, 14.759], [0.251, 2.358, 11.902], [0.031, 11.011, 1.243], [12.863, 14.262, 10.538], [8.154, 6.858, 4.999], [5.549, 3.291, 7.871], [8.733, 1.591, 13.782], [3.299, 0.264, 12.163], [7.825, 9.106, 2.047], [10.399, 11.413, 3.529], [11.24, 8.63, 10.246], [3.514, 13.262, 9.045], [6.514, 11.958, 12.113], [9.488, 10.792, 6.726], [5.789, 1.877, 9.767], [11.594, 7.731, 5.518], [2.584, 10.027, 7.905], [2.603, 5.766, 9.362]], "Te": [[13.938, 8.571, 12.323], [13.991, 8.218, 7.754], [5.634, 0.227, 13.17], [7.764, 2.748, 5.299], [7.487, 11.342, 5.178], [7.54, 14.668, 5.086], [12.068, 5.22, 11.186], [9.284, 7.903, 8.779], [9.96, 2.711, 0.923], [13.658, 4.648, 4.864], [1.949, 9.849, 0.104], [13.265, 8.628, 3.711], [2.682, 11.735, 4.438], [12.877, 2.029, 10.645], [2.943, 1.621, 0.635], [13.811, 6.189, 2.56], [5.812, 5.7, 5.091], [0.833, 0.442, 3.874], [7.638, 7.706, 13.658], [0.554, 11.462, 6.141], [14.521, 13.287, 8.825], [2.182, 6.986, 2.193], [12.717, 7.858, 14.714], [0.149, 14.234, 14.664], [12.247, 13.949, 1.468], [6.084, 11.036, 14.445], [9.341, 4.529, 8.671], [13.291, 1.369, 2.67]]}}, "structure_as_vasp_had_left_it": {"cubic_cell_side_angstrom": 14.786, "positions_angstrom": {"Ge": [[11.122, 1.512, 6.736], [4.415, 5.805, 10.892], [3.317, 4.028, 7.951], [8.452, 11.543, 8.975], [3.535, 0.801, 9.621], [5.441, 13.27, 7.58], [8.687, 11.343, 12.508], [3.399, 8.407, 6.251], [3.933, 5.576, 13.862], [13.369, 14.214, 6.984]], "Se": [[3.865, 7.505, 12.483], [5.418, 7.465, 6.962], [10.296, 4.713, 14.742], [10.456, 2.358, 4.602], [1.365, 8.981, 9.322], [10.14, 10.027, 1.708], [13.467, 1.826, 6.833], [9.621, 9.217, 13.16], [2.849, 4.758, 5.699], [2.646, 11.438, 13.111], [5.628, 11.029, 6.769], [9.817, 2.096, 8.616], [14.33, 2.174, 13.999], [1.866, 14.124, 0.455], [1.615, 6.751, 6.001], [11.529, 5.463, 4.981], [14.04, 13.285, 4.897], [5.617, 5.614, 0.753], [3.494, 9.38, 4.001], [10.991, 13.958, 7.051], [4.353, 3.873, 12.28], [7.264, 13.599, 9.049], [1.83, 5.276, 0.098], [4.682, 7.594, 1.599], [4.024, 13.144, 2.578], [5.113, 1.665, 0.163], [1.96, 2.129, 8.441], [12.447, 5.08, 13.867], [5.309, 14.741, 5.744], [2.272, 2.671, 2.601], [9.256, 12.637, 14.437], [8.414, 14.723, 13.599], [14.316, 6.289, 11.311], [6.574, 6.295, 10.039], [6.967, 3.557, 3.191], [7.451, 9.506, 9.708], [10.306, 13.461, 3.076], [5.963, 12.167, 1.794], [11.737, 5.542, 8.356], [8.824, 6.837, 2.776], [12.502, 10.058, 8.7], [7.895, 5.768, 11.948], [0.657, 12.053, 12.177], [9.929, 12.322, 10.712], [12.897, 10.539, 14.644], [0.089, 2.773, 11.803], [0.013, 10.944, 1.234], [12.91, 14.376, 10.731], [8.369, 6.732, 5.057], [5.58, 3.305, 7.789], [8.572, 1.245, 0.777], [2.914, 0.336, 11.875], [8.082, 8.976, 2.143], [10.793, 11.253, 3.66], [11.251, 8.797, 10.23], [3.356, 13.382, 8.67], [6.306, 11.575, 12.277], [9.571, 10.983, 6.914], [5.664, 1.874, 9.698], [11.995, 7.748, 5.477], [2.716, 10.134, 7.798], [2.707, 5.889, 9.271]], "Te": [[13.883, 8.596, 12.376], [14.158, 8.285, 7.801], [5.268, 14.777, 12.942], [7.973, 2.727, 5.288], [7.618, 11.349, 5.24], [7.758, 14.615, 5.103], [11.93, 5.358, 11.032], [9.316, 8.015, 8.738], [10.908, 2.222, 0.587], [13.906, 4.546, 4.738], [2.02, 9.755, 0.262], [13.681, 8.583, 3.651], [2.243, 11.6, 4.143], [12.672, 2.268, 10.649], [2.522, 1.856, 0.123], [13.861, 5.989, 2.363], [5.983, 5.682, 5.06], [1.206, 0.696, 3.812], [7.75, 7.555, 13.731], [14.37, 10.831, 5.823], [14.631, 13.395, 9.119], [2.106, 6.875, 2.165], [12.588, 7.813, 14.683], [14.582, 14.181, 13.682], [12.327, 14.0, 1.494], [5.67, 10.545, 14.558], [9.394, 4.648, 8.551], [13.44, 1.4, 2.768]]}}, "notes_on_the_results": {"why_null": "Values of youngs_modulus_gpa, bulk_modulus_gpa and shear_modulus_gpa that aren't known to be sound are left out."}, "run_times": ["melt and quench on a learned NEP in LAMMPS, and an anneal on PET-MAD-S 1.6, 6 runs (100 atoms): 1,159 to 1,226 s each on 4 vCPUs (AMD EPYC).", "r²SCAN+rVV10 relaxation in our DFT code, 6 runs (100 atoms): 112 to 562 s each on 8 vCPUs (AMD EPYC, Intel Xeon).", "r²SCAN optical spectrum and HSE06 levels in our DFT code, 6 runs (100 atoms): 129 to 204 s each on 16 vCPUs (AMD EPYC, Intel Xeon)."]}